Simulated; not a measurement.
{"formula": "Pd7Pt2", "space_group": "P-31m", "property": "orbital make-up of the electronic states", "method": {"name": "r²SCAN, with Löwdin's projections of the states", "program": "our DFT code", "known_error": "In our tests on 61 crystals, our DFT code and VASP agreed within 0.05 eV on a centre and 1 point on a share nine times in ten, but another choice of orbitals often changes a share by 10 to 60% of itself, and typically moves a centre by 0.1 eV, or by 0.3 for an early metal's d and 0.7 for a metal's p."}, "notes": ["Our DFT code projects the states on free atoms' orbitals, made orthogonal by Löwdin's method, and our own script averages over energy, so counts and shares are approximate.", "A shell's centre is the mean energy of the middle 80% of its filled states, over all its element's atoms, and its marks are the means around their 10% and 90% points. Its count includes its share of the bonds, so a formally empty shell has one too.", "Energies are from the Fermi level, and states are counted down to −12 eV. A shell may have gaps between its marks, so its centre is a mean and needn't be a level. Weight in a distant band can pull a mark far out, and the centre too.", "Densities of states are of both spins, and are converged to about 5%, except beside narrow peaks and in dips. Those at the Fermi level are averaged over about 0.1 eV, so beside a steep edge they take in its tail.", "The rest of the states lies in shells that aren't named, such as most elements' outer s, or in no orbital, as between the atoms. Most metals' empty p shells aren't projected on, so their neighbours' counts and shares take in part of that weight.", "These states are calculated without spin–orbit coupling, which would split Pt 5d.", "The remaining notes are on the crystal's structure and ground state.", "The magnetic orders were compared without spin–orbit coupling, which is strong on Pt, and can change which is lowest."], "caution": "The crystal's structure or ground state is in some doubt; see the notes after the results.", "structure": {"cell": {"a": 4.792, "c": 6.803}, "sites": [["Pd", "1a", 0, 0, 0], ["Pd", "6k", 0.3338, 0, 0.3342], ["Pt", "2c", "1/3", "2/3", 0]], "relaxed_in": "r²SCAN", "starting_structure": "a calculated one from the Alexandria database"}, "values": {"filled_shells": {"Pd 4d": {"electrons_per_atom": 9.2, "centre_eV": -2.67, "lower_mark_eV": -4.9, "upper_mark_eV": -0.6}, "Pt 5d": {"electrons_per_atom": 8.9, "centre_eV": -3.12, "lower_mark_eV": -5.4, "upper_mark_eV": -0.6}}, "states_at_the_fermi_level_per_eV_per_atom": 1.48, "mean_states_per_eV_per_atom_in_ranges_from_the_fermi_level": {"−1.5 to 0 eV": 1.66, "−0.3 to 0 eV": 1.55, "0 to 0.3 eV": 1.13, "0 to 1.5 eV": 0.5}, "shares_at_the_fermi_level_percent": {"Pd 4d": 73, "Pt 5d": 21, "the rest": 5}, "states_at_the_fermi_level_per_eV_per_atom_of_its_element": {"Pd 4d": 1.4, "Pt 5d": 1.43}}, "ground_state": {"method": "r²SCAN", "program": "our DFT code", "energy_above_hull_meV_per_atom": 7, "magnetic_order": "ferromagnetic"}, "notes_on_the_results": {"notes": ["Within 1.5 eV of the Fermi level the density of states, per eV and atom and averaged over about 0.1 eV, is highest (1.94) at −0.45 eV. Within 1.5 eV of the Fermi level it is lowest (0.23) at +0.90 eV.", "The remaining notes are on the crystal's structure and ground state.", "DFT often gives a metal weak moments that the real one lacks, so this one's may not be real.", "Spin–orbit coupling takes the ground state's largest spin moment from 0.42 to 0.24 μB."]}, "run_times": {"this_property": ["Our DFT code, r²SCAN single point with density of states (9 atoms, 405 k-points, 2,560-point k-mesh for the density of states, spin-polarised): 49 s on 16 vCPUs (AMD EPYC)."]}}